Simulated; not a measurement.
{"formula": "Na2TlAsBr6", "space_group": "R3", "property": "band gap", "method": {"name": "HSE06, without phonons or spin–orbit coupling, but for the values that name the coupling", "program": "dft", "known_error": "In our tests on ten halides of Tl or Pb, HSE06 without spin–orbit coupling missed the measured gap by 0.3 eV on average, either way."}, "notes": ["HSE06's band edges were sought on its k-mesh, at points where the ground state's bands lie at or near their edges, and where its own levels pointed to a narrower gap. So a place that symmetry doesn't fix is usually taken from those bands, and is only rough.", "The change that spin–orbit coupling makes to the gap is from HSE06 made self-consistent with it.", "In our tests on five halides of Tl or Pb, HSE06's gap with the coupling was 0.4 to 1.0 eV narrower than the measured one.", "Coordinates of k are in the reciprocal axes of the conventional cell."], "structure": {"cell": {"a": 7.303, "c": 20.07}, "sites": [["Na", "3a", 0, 0, 0], ["Na", "3a", 0, 0, 0.4783], ["Tl", "3a", 0, 0, 0.186], ["As", "3a", 0, 0, 0.6684], ["Br", "9b", 0.0042, 0.3084, 0.7436], ["Br", "9b", 0.0418, 0.737, 0.5881]], "relaxed_in": "r²SCAN+rVV10", "starting_structure": "a calculated one from the Alexandria database"}, "values": {"band_gap_eV": 2.91, "gap_type": "indirect", "valence_top_at": "Γ", "conduction_bottom_at": "near k = (0.22, −0.22, 0.36)", "least_direct_gap_eV": 2.96, "least_direct_gap_at": "Γ", "band_gap_with_spin_orbit_eV": 2.66, "gap_type_with_spin_orbit": "indirect, but nearly direct", "least_direct_gap_with_spin_orbit_eV": 2.68}, "ground_state": {"method": "r²SCAN+rVV10", "program": "dft", "energy_above_hull_meV_per_atom": 57, "band_gap_eV": 2.46, "band_gap_with_spin_orbit_eV": 2.22, "magnetic_order": "none"}, "notes_on_the_results": {"notes": ["At their nearest, the two edges' k-points lie 0.25 Å⁻¹ apart."]}, "run_times": {"this_property": ["HSE06 single point with band energies, 2 runs (10 atoms): 16 s (16 k-points, bands at 2 k-points) and 33 s (50 k-points, bands at 3 k-points) on 16 vCPUs (Intel Xeon).", "HSE06+SOC single point with band energies (10 atoms, 16 k-points, bands at 2 k-points): 3.1 min on 16 vCPUs (Intel Xeon).", "Together these used 62 vCPU-minutes."]}}